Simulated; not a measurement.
{"formula": "Sr6Bi2AsS", "space_group": "P2_1/c", "property": "Bader charges", "method": {"name": "r²SCAN+rVV10, with Bader's analysis of the density", "program": "our DFT code", "known_error": "In our tests on over 100 crystals, our DFT code's and VASP's mean charges of an element differed by 0.01 e in the median, and by about 0.3 e at most, in perchlorates, where our DFT code's match a calculation with all the electrons."}, "notes": ["A Bader charge is not an oxidation state: in a salt it's usually smaller, and in an alloy it also counts how the atoms share the space.", "Our own script averages the atoms' charges, and gives any maximum of the density on a bond between two like atoms of a non-metal or metalloid to those atoms.", "Electrons between the atoms, as in an electride, count as an atom's unless the density has a maximum there.", "The values leave out spin–orbit coupling."], "caution": "The crystal's structure or ground state is in some doubt; see the notes after the results.", "values": {"mean_charges_e": {"Sr": 1.36, "Bi": -2.17, "As": -2.15, "S": -1.66}, "mean_basin_volumes_Å3": {"Sr": 23.6, "Bi": 68.6, "As": 47.7, "S": 38.7}}, "structure": {"cell": {"a": 7.609, "b": 8.625, "c": 13.474, "beta": 124.27}, "sites": [["Sr", "4e", 0.1275, 0.0444, 0.2518], ["Sr", "4e", 0.239, 0.6911, 0.0591], ["Sr", "4e", 0.3847, 0.1898, 0.0612], ["Bi", "4e", 0.2898, 0.0939, 0.7479], ["As", "2a", 0, 0, 0], ["S", "2d", 0.5, 0, 0.5]], "relaxed_in": "r²SCAN+rVV10", "starting_structure": "a calculated one from the Alexandria database"}, "ground_state": {"method": "r²SCAN+rVV10", "program": "our DFT code", "energy_above_hull_meV_per_atom": 102, "magnetic_order": "ferromagnetic", "kind_of_order_is_decided_in_this_method": false}, "notes_on_the_results": {"notes": ["The remaining notes are on the crystal's structure and ground state.", "DFT often gives a metal weak moments that the real one lacks, so this one's may not be real."]}, "run_times": {"this_property": ["Our DFT code, r²SCAN+rVV10 single point with Bader charges (20 atoms, 120 k-points, spin-polarised): 90 s on 16 vCPUs (AMD EPYC)."]}}